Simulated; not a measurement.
{"formula": "AcScGa2O6", "space_group": "R-3", "property": "relaxed structure and formation energy", "method": {"name": "r²SCAN", "program": "dft", "known_error": "On oxides and halides in our tests, it missed measured formation enthalpies by 0.07 eV per atom and volumes by 1% on average."}, "notes": ["A learned potential took the relaxation's first steps, and DFT finished it. No distortion of lower symmetry was looked for, except any that an order of spins or orbitals brings, so the crystal may be unstable against one.", "The values with spin–orbit coupling rest on a further run, with no atom moved. All the others leave it out.", "The hull is built from a list of measured and predicted phases of these elements, in the same method. Most of those were relaxed by a learned potential and then loosely by DFT, which in a few left the potential's cell as it was.", "In our tests the cohesive energies of 22 transition metals missed by 0.4 eV per atom on average, and a compound carries its elements' errors in proportion.", "Our list of phases has no other structure of this formula, so none was compared.", "Actinium has no stable isotope, so this crystal is radioactive.", "The gap in r²SCAN is typically 20 to 30% too narrow, by our tests."], "structure": {"cell": {"a": 5.229, "c": 17.776}, "sites": [["Sc", "3a", 0, 0, 0], ["Ga", "6c", 0, 0, 0.3189], ["Ac", "3b", 0, 0, 0.5], ["O", "18f", 0.0103, 0.3249, 0.3938]], "relaxed_in": "r²SCAN", "before_relaxation": {"source": "a calculated one from the Alexandria database", "space_group": "R-3", "cell": {"a": 5.295, "c": 17.771}, "sites": [["Sc", "3a", 0, 0, 0], ["Ga", "6c", 0, 0, 0.3173], ["Ac", "3b", 0, 0, 0.5], ["O", "18f", 0.0083, 0.3244, 0.3947]]}}, "values": {"formation_energy_eV_per_atom": -2.869, "energy_above_hull_meV_per_atom": 98, "cohesive_energy_eV_per_atom": 5.9, "band_gap_eV": 3.86, "gap_is_direct": false, "least_direct_gap_eV": 3.9, "density_g_per_cm3": 6.01, "volume_Å3_per_atom": 14.03, "magnetic_order": "none", "formation_energy_with_spin_orbit_eV_per_atom": -2.868, "band_gap_with_spin_orbit_eV": 3.82, "least_direct_gap_with_spin_orbit_eV": 3.83, "dimensions_of_bonding": 3, "is_polar": false, "nearest_neighbours_Å": {"Ga–O": 1.92, "Sc–O": 2.11, "Ac–O": 2.52}, "neighbours": {"Sc": "6 O at 2.11 Å [ScO₆ octahedron, angles 84 to 96°]", "Ga": "6 O (3 at 1.92 and 3 at 2.14 Å)", "Ac": "6 O at 2.52 Å", "O": "2 Ga at 1.92 and 2.14 Å, 1 Sc at 2.11 Å and 1 Ac at 2.52 Å"}, "shortest_distances_of_other_pairs_Å": {"Sc–Ga": 3.03, "Ga–Ga": 3.06, "Ga–Ac": 3.22}, "lowest_mixture_of_other_formulas": [{"formula": "AcGaO3", "space_group": "Pm-3m", "share_of_atoms": 0.5, "formation_energy_eV_per_atom": -2.963, "structure_is_from": "the Materials Project"}, {"formula": "ScGaO3", "space_group": "P6_3cm", "share_of_atoms": 0.5, "formation_energy_eV_per_atom": -2.973, "structure_is_from": "the Materials Project"}], "energy_above_that_mixture_meV_per_atom": 98}, "notes_on_the_results": {"notes": ["Through its 6 O, Sc shares edges with 6 Ga, and corners with 6 Ac. Through its 6 O, Ga shares a face with 1 Ac, edges with 3 Sc and 3 Ga, and corners with 3 Ac. Through its 6 O, Ac shares faces with 2 Ga, and corners with 6 Sc and 6 Ga.", "The formation energy is relative to hcp Sc (ferromagnetic in r²SCAN, unlike the real metal; the moments lower that metal by about 40 meV per Sc atom), α-Ga, fcc Ac and O₂ molecules.", "No moments survive from a start with parallel spins.", "The band gap is indirect, from a point near k = (0.08, 0.08, 0) to Γ. At their nearest, the two edges' k-points lie 0.20 Å⁻¹ apart. The least direct gap lies at Γ. Here k is in the reciprocal axes of the conventional cell."]}, "run_times": {"relaxation_and_ground_state": ["The learned potential PET-MAD, first guess at the structure, which DFT may not use (10 atoms): 10 s on 4 vCPUs (AMD EPYC).", "r²SCAN single point, 3 runs (10 atoms): from 7 s (50 k-points) to 43 s (81 k-points, spin-polarised) on 4 vCPUs (Intel Xeon), summing to 65 s.", "r²SCAN relaxation (10 atoms, 81 k-points, 7 steps): 45 s on 4 vCPUs (Intel Xeon).", "r²SCAN single point with band energies, 2 runs (10 atoms, 81 k-points): 12 s (bands at 22 k-points) and 20 s (bands at 89 k-points) on 4 vCPUs (Intel Xeon).", "r²SCAN+SOC single point with band energies (10 atoms, 50 k-points, bands at 9 k-points): 46 s on 4 vCPUs (Intel Xeon).", "Together these used 13 vCPU-minutes."]}}